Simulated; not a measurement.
{"formula": "Mg2ZnCrN4", "space_group": "I-42m", "property": "spin–orbit splittings at the band edges", "method": {"name": "r²SCAN with spin–orbit coupling", "program": "dft", "known_error": "In our tests on 11 semiconductors with no atom heavier than tellurium, r²SCAN's split-off energies were typically 5% under the measured ones (in Carrier and Wei, arXiv:cond-mat/0403409), while its gaps are usually too narrow, and its spin splittings have had only one test against measurement (Sakano et al., arXiv:1205.3005)."}, "notes": ["The bands, and so the gap, were made self-consistent with spin–orbit coupling, with no atom moved.", "Coordinates of k are in the reciprocal axes of the conventional cell."], "caution": "Some of these results are doubtful; see the notes after them.", "values": {"r²SCAN_gap_without_the_coupling_eV": 1.07, "r²SCAN_gap_with_the_coupling_eV": 1.06, "valence_top_at": "near k = (0.47, 0, 0.01)", "conduction_bottom_at": "zone-boundary point k = (0, 0, 1)", "valence_spin_splitting_meV": 2, "conduction_spin_splitting_meV": 0, "conduction_spin_splitting_coefficient_α_eV_Å": 0.05}, "structure": {"cell": {"a": 4.562, "c": 9.011}, "sites": [["Mg", "4d", 0, 0.5, 0.25], ["Zn", "2a", 0, 0, 0], ["Cr", "2b", 0, 0, 0.5], ["N", "8i", 0.221, 0.221, 0.3895]], "relaxed_in": "r²SCAN", "starting_structure": "a calculated one from the Alexandria database"}, "ground_state": {"method": "r²SCAN", "program": "dft", "energy_above_hull_meV_per_atom": 37, "magnetic_order": "none"}, "notes_on_the_results": {"notes": ["r²SCAN's gap with the coupling, 1.06 eV, is well under HSE06's with spin–orbit coupling, 1.90, which can make the spin splittings many times too large.", "Without the coupling, neither edge is a threefold level that lies clear of the other bands, so no split-off energy is given.", "Spins at the valence edge: the band's two branches lie 1.8 meV apart. The edge is a valley away from the k-points at which time reversal makes them meet, so it has no linear coefficient.", "Spins at the conduction edge: the band's two branches lie within 1 meV of each other. Near the zone-boundary point k = (0, 0, 1) they part by 2αk, with a linear coefficient α of 0.05 eV Å across [0 0 1] and next to nothing along it. The spins turn the opposite way to k as k goes round the point, in Dresselhaus's pattern. Their component along any one axis makes up at most 50% of their squared length, with each direction of k weighted by its splitting squared. Rashba's pattern makes up 0% of the spins' squared length, with the same weights.", "The remaining notes are on the crystal's structure and ground state.", "At its size, the gap in r²SCAN is typically 20 to 40% too narrow, by our tests, and can be under half the real one."]}, "run_times": {"this_property": ["r²SCAN+SOC single point with band energies (8 atoms, 5×5×5 k-mesh, with a search for the band edges over many further k-points): 10 s on 16 vCPUs (AMD EPYC)."]}}